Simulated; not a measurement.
{"formula": "CoSnSb", "space_group": "F-43m", "property": "orbital make-up of the electronic states", "method": {"name": "r²SCAN, with Löwdin's projections of the states", "program": "our DFT code", "known_error": "In our tests on 61 crystals, our DFT code and VASP agreed within 0.05 eV on a centre and 1 point on a share nine times in ten, but another choice of orbitals often changes a share by 10 to 60% of itself, and typically moves a centre by 0.1 eV, or by 0.3 for an early metal's d and 0.7 for a metal's p."}, "notes": ["Our DFT code projects the states on free atoms' orbitals, made orthogonal by Löwdin's method, and our own script averages over energy, so counts and shares are approximate.", "A shell's centre is the mean energy of the middle 80% of its filled states, over all its element's atoms, and its marks are the means around their 10% and 90% points. Its count includes its share of the bonds, so a formally empty shell has one too.", "Energies are from the Fermi level, and states are counted down to −12 eV, or −17 for Sn 5s, Sn 5p, Sb 5s and Sb 5p. A shell may have gaps between its marks, so its centre is a mean and needn't be a level. Weight in a distant band can pull a mark far out, and the centre too.", "Densities of states are of both spins, and are converged to about 5%, except beside narrow peaks and in dips. Those at the Fermi level are averaged over about 0.1 eV, so beside a steep edge they take in its tail.", "The rest of the states lies in shells that aren't named, such as most elements' outer s, or in no orbital, as between the atoms. Most metals' empty p shells aren't projected on, so their neighbours' counts and shares take in part of that weight.", "These states are calculated without spin–orbit coupling, which would split Sb 5p and Sn 5p.", "The remaining notes are on the crystal's structure and ground state.", "r²SCAN puts the magnetic metals Cr, Fe and Co too low in energy beside many of their compounds, so one that has been made can seem unstable, most of all where that element is among its competing phases. r²SCAN puts grey tin, the reference for Sn, about 0.1 eV per atom too far below white tin, the metal (against the real difference in Mehl et al., arXiv:2010.07168). So a metal's formation energy can be about 0.1 eV too high for each Sn atom, as our fit to measured intermetallics also finds, with a wide scatter. That changes its energy above the hull only where elemental Sn is a competing phase."], "structure": {"cell": {"a": 6.187}, "sites": [["Co", "4a", 0, 0, 0], ["Sn", "4c", 0.25, 0.25, 0.25], ["Sb", "4d", 0.75, 0.75, 0.75]], "relaxed_in": "r²SCAN", "starting_structure": "a calculated one from the Open Quantum Materials Database"}, "values": {"filled_shells": {"Co 3d": {"electrons_per_atom": 8.1, "centre_eV": -1.74, "lower_mark_eV": -3.6, "upper_mark_eV": -1.0}, "Sn 5s": {"electrons_per_atom": 1.5, "centre_eV": -7.84, "lower_mark_eV": -11.4, "upper_mark_eV": -2.8}, "Sn 5p": {"electrons_per_atom": 2.6, "centre_eV": -4.29, "lower_mark_eV": null, "upper_mark_eV": -1.2}, "Sb 5s": {"electrons_per_atom": 1.6, "centre_eV": -10.17, "lower_mark_eV": -12.3, "upper_mark_eV": -4.5}, "Sb 5p": {"electrons_per_atom": 3.3, "centre_eV": -4.4, "lower_mark_eV": -8.3, "upper_mark_eV": -1.4}}, "states_at_the_fermi_level_per_eV_per_atom": 0.51, "mean_states_per_eV_per_atom_in_ranges_from_the_fermi_level": {"−1.5 to 0 eV": 0.91, "−0.3 to 0 eV": 0.34, "0 to 0.3 eV": 0.62, "0 to 1.5 eV": 0.46}, "shares_at_the_fermi_level_percent": {"Co 3d": 56, "Sb 5p": 14, "Sn 5p": 11, "Sn 5s": 9, "Sb 5s": 6, "the rest": 4}, "states_at_the_fermi_level_per_eV_per_atom_of_its_element": {"Co 3d": 0.85, "Sn 5s": 0.14, "Sn 5p": 0.16, "Sb 5s": 0.095, "Sb 5p": 0.21}}, "ground_state": {"method": "r²SCAN", "program": "our DFT code", "energy_above_hull_meV_per_atom": 149, "magnetic_order": "none"}, "notes_on_the_results": {"notes": ["Part of Sn 5p lies far down, among the s bands, which pull its lower mark down to −10.1 eV, so that isn't given as a value.", "Within 1.5 eV of the Fermi level the density of states, per eV and atom and averaged over about 0.1 eV, is highest (2.77) at the lower end of that range. Within 1.5 eV of the Fermi level it is lowest (0.10) at +1.30 eV."]}, "run_times": {"this_property": ["Our DFT code, r²SCAN single point with density of states (3 atoms, 10×10×10 k-mesh, 18×18×18 k-mesh for the density of states): 21 s on 4 vCPUs (Intel Xeon)."]}}